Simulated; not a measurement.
{"series": "Core levels after adsorption of Ru(EtCp)2 on hydroxylated amorphous oxides", "what_changes": "the oxide", "about": "These values are gathered from the members' own records, and the series may have further members that aren't given here. A pair of members is compared in the methods that have both. The methods disagree on it if two put it in opposite orders, each by more than any stated margin, and it's otherwise too close to tell if one is within that margin. Signs are counted likewise. A percentage is null where the mean size is within the margin. Agreement between methods doesn't show that they're right.", "quantities": [{"quantity": "Ru 3d5/2 binding energy from the clean face's vacuum level, in eV", "methods_and_checks": ["Plane-wave PAW DFT in VASP 6.6.1, as the difference of total energies with and without a core hole, corrected on a surface for the hole's periodic images. Each functional takes the same structure, which r²SCAN+rVV10 in our DFT code relaxed, mostly from a learned potential's proposal. Each element's binding energies are tied to one measured line, so the functionals' agreement on their size shows little, and it's their changes between members that test them. The runs have a frozen core, and on our test molecules r²SCAN's 2p shifts of Al, Si, P and S were on average 6 to 7% larger than all-electron PySCF's, by up to 0.6 eV, and some metals' were off by as large a share or more. A small shift whose initial- and final-state parts nearly cancel can be off by a larger one. A member with unlike atoms of an element gives the sort that its note names. Unless the quantity names an element, that atom can be of another element from one member to the next, as the one that binds comes first. Outside metals each face has its own zero, its vacuum level, so a change of binding energy between faces includes that of their potentials, and spectra wouldn't show it as it stands. Members can differ in their site and coverage, and their own records have the known errors."], "members": [{"member": "amorphous InGaZnO₄ with 6.9 OH per nm²", "note": "3d5/2 of Ru in Ru(EtCp)2 (which has no bond to the surface), bonded to 10 C; its sort is unchecked against measurements", "r²SCAN": 285.18, "HSE06": 285.21, "PBEsol": 285.05}, {"member": "amorphous HfO₂ with 6.7 OH per nm²", "note": "3d5/2 of Ru in Ru(EtCp)2 (which has no bond to the surface), bonded to 10 C; its sort is unchecked against measurements", "r²SCAN": 284.91, "HSE06": 284.91, "PBEsol": 284.78}], "agreement": {"margin": 0.1, "all methods": {"on_each_member's_sign": {"agree": 2, "disagree": 0}, "on_each_pair's_order": {"agree": 1, "disagree": 0}}, "HSE06 against r²SCAN": {"on_each_member's_sign": {"agree": 2, "disagree": 0}, "on_each_pair's_order": {"agree": 1, "disagree": 0}, "mean_difference": 0.015, "mean_absolute_difference_as_percent_of_the_mean_size": 0.0, "mean_absolute_difference_in_changes_between_members_as_percent_of_their_mean_size": 11.1}, "PBEsol against r²SCAN": {"on_each_member's_sign": {"agree": 2, "disagree": 0}, "on_each_pair's_order": {"agree": 1, "disagree": 0}, "mean_difference": -0.13, "mean_absolute_difference_as_percent_of_the_mean_size": 0.0, "mean_absolute_difference_in_changes_between_members_as_percent_of_their_mean_size": 0.0}}}, {"quantity": "shift from free Ru(EtCp)2's Ru bonded to 10 C, in eV", "methods_and_checks": ["Plane-wave PAW DFT in VASP 6.6.1, as the difference of total energies with and without a core hole, corrected on a surface for the hole's periodic images. Each functional takes the same structure, which r²SCAN+rVV10 in our DFT code relaxed, mostly from a learned potential's proposal. Each element's binding energies are tied to one measured line, so the functionals' agreement on their size shows little, and it's their changes between members that test them. The runs have a frozen core, and on our test molecules r²SCAN's 2p shifts of Al, Si, P and S were on average 6 to 7% larger than all-electron PySCF's, by up to 0.6 eV, and some metals' were off by as large a share or more. A small shift whose initial- and final-state parts nearly cancel can be off by a larger one. A member with unlike atoms of an element gives the sort that its note names. Unless the quantity names an element, that atom can be of another element from one member to the next, as the one that binds comes first. Outside metals each face has its own zero, its vacuum level, so a change of binding energy between faces includes that of their potentials, and spectra wouldn't show it as it stands. Members can differ in their site and coverage, and their own records have the known errors."], "members": [{"member": "amorphous InGaZnO₄ with 6.9 OH per nm²", "note": "3d5/2 of Ru in Ru(EtCp)2 (which has no bond to the surface), bonded to 10 C; counted from free Ru(EtCp)2's Ru bonded to 10 C; its sort is unchecked against measurements", "r²SCAN": -0.3, "HSE06": -0.28, "PBEsol": -0.38}, {"member": "amorphous HfO₂ with 6.7 OH per nm²", "note": "3d5/2 of Ru in Ru(EtCp)2 (which has no bond to the surface), bonded to 10 C; counted from free Ru(EtCp)2's Ru bonded to 10 C; its sort is unchecked against measurements", "r²SCAN": -0.58, "HSE06": -0.57, "PBEsol": -0.65}], "agreement": {"margin": 0.1, "all methods": {"on_each_member's_sign": {"agree": 2, "disagree": 0}, "on_each_pair's_order": {"agree": 1, "disagree": 0}}, "HSE06 against r²SCAN": {"on_each_member's_sign": {"agree": 2, "disagree": 0}, "on_each_pair's_order": {"agree": 1, "disagree": 0}, "mean_difference": 0.015, "mean_absolute_difference_as_percent_of_the_mean_size": 3.4, "mean_absolute_difference_in_changes_between_members_as_percent_of_their_mean_size": 3.6}, "PBEsol against r²SCAN": {"on_each_member's_sign": {"agree": 2, "disagree": 0}, "on_each_pair's_order": {"agree": 1, "disagree": 0}, "mean_difference": -0.075, "mean_absolute_difference_as_percent_of_the_mean_size": 17.0, "mean_absolute_difference_in_changes_between_members_as_percent_of_their_mean_size": 3.6}}}, {"quantity": "C 1s binding energy from the clean face's vacuum level, in eV", "methods_and_checks": ["Plane-wave PAW DFT in VASP 6.6.1, as the difference of total energies with and without a core hole, corrected on a surface for the hole's periodic images. Each functional takes the same structure, which r²SCAN+rVV10 in our DFT code relaxed, mostly from a learned potential's proposal. Each element's binding energies are tied to one measured line, so the functionals' agreement on their size shows little, and it's their changes between members that test them. The runs have a frozen core, and on our test molecules r²SCAN's 2p shifts of Al, Si, P and S were on average 6 to 7% larger than all-electron PySCF's, by up to 0.6 eV, and some metals' were off by as large a share or more. A small shift whose initial- and final-state parts nearly cancel can be off by a larger one. A member with unlike atoms of an element gives the sort that its note names. Unless the quantity names an element, that atom can be of another element from one member to the next, as the one that binds comes first. Outside metals each face has its own zero, its vacuum level, so a change of binding energy between faces includes that of their potentials, and spectra wouldn't show it as it stands. Members can differ in their site and coverage, and their own records have the known errors."], "members": [{"member": "amorphous InGaZnO₄ with 6.9 OH per nm²", "note": "1s of C in Ru(EtCp)2 (which has no bond to the surface), bonded to H, 2 C and Ru; its sort is unchecked against measurements", "r²SCAN": 289.25, "HSE06": 289.38, "PBEsol": 289.29}, {"member": "amorphous HfO₂ with 6.7 OH per nm²", "note": "1s of C in Ru(EtCp)2 (which has no bond to the surface), bonded to H, 2 C and Ru; its sort is unchecked against measurements", "r²SCAN": 289.15, "HSE06": 289.25, "PBEsol": 289.22}], "agreement": {"margin": 0.1, "all methods": {"on_each_member's_sign": {"agree": 2, "disagree": 0}, "on_each_pair's_order": {"agree": 0, "disagree": 0, "too_close_to_tell": 1}}, "HSE06 against r²SCAN": {"on_each_member's_sign": {"agree": 2, "disagree": 0}, "on_each_pair's_order": {"agree": 0, "disagree": 0, "too_close_to_tell": 1}, "mean_difference": 0.115, "mean_absolute_difference_as_percent_of_the_mean_size": 0.0, "mean_absolute_difference_in_changes_between_members_as_percent_of_their_mean_size": 30.0}, "PBEsol against r²SCAN": {"on_each_member's_sign": {"agree": 2, "disagree": 0}, "on_each_pair's_order": {"agree": 0, "disagree": 0, "too_close_to_tell": 1}, "mean_difference": 0.055, "mean_absolute_difference_as_percent_of_the_mean_size": 0.0, "mean_absolute_difference_in_changes_between_members_as_percent_of_their_mean_size": 30.0}}}, {"quantity": "shift from free Ru(EtCp)2's C bonded to H, 2 C and Ru, in eV", "methods_and_checks": ["Plane-wave PAW DFT in VASP 6.6.1, as the difference of total energies with and without a core hole, corrected on a surface for the hole's periodic images. Each functional takes the same structure, which r²SCAN+rVV10 in our DFT code relaxed, mostly from a learned potential's proposal. Each element's binding energies are tied to one measured line, so the functionals' agreement on their size shows little, and it's their changes between members that test them. The runs have a frozen core, and on our test molecules r²SCAN's 2p shifts of Al, Si, P and S were on average 6 to 7% larger than all-electron PySCF's, by up to 0.6 eV, and some metals' were off by as large a share or more. A small shift whose initial- and final-state parts nearly cancel can be off by a larger one. A member with unlike atoms of an element gives the sort that its note names. Unless the quantity names an element, that atom can be of another element from one member to the next, as the one that binds comes first. Outside metals each face has its own zero, its vacuum level, so a change of binding energy between faces includes that of their potentials, and spectra wouldn't show it as it stands. Members can differ in their site and coverage, and their own records have the known errors."], "members": [{"member": "amorphous InGaZnO₄ with 6.9 OH per nm²", "note": "1s of C in Ru(EtCp)2 (which has no bond to the surface), bonded to H, 2 C and Ru; counted from free Ru(EtCp)2's C bonded to H, 2 C and Ru (the one at 289.76 eV in r²SCAN, 1.43, 1.43 and 2.18 Å from its heavy neighbours); its sort is unchecked against measurements. Of its like atoms that share a line, only the one with the hole gives the shift. They differ in the gas, so a step to another member can include a change of atom.", "r²SCAN": -0.51, "HSE06": -0.47, "PBEsol": -0.6}, {"member": "amorphous HfO₂ with 6.7 OH per nm²", "note": "1s of C in Ru(EtCp)2 (which has no bond to the surface), bonded to H, 2 C and Ru; counted from free Ru(EtCp)2's C bonded to H, 2 C and Ru (the one at 289.77 eV in r²SCAN, 1.43, 1.43 and 2.18 Å from its heavy neighbours); its sort is unchecked against measurements. Of its like atoms that share a line, only the one with the hole gives the shift. They differ in the gas, so a step to another member can include a change of atom.", "r²SCAN": -0.61, "HSE06": -0.6, "PBEsol": -0.68}], "agreement": {"margin": 0.1, "all methods": {"on_each_member's_sign": {"agree": 2, "disagree": 0}, "on_each_pair's_order": {"agree": 0, "disagree": 0, "too_close_to_tell": 1}}, "HSE06 against r²SCAN": {"on_each_member's_sign": {"agree": 2, "disagree": 0}, "on_each_pair's_order": {"agree": 0, "disagree": 0, "too_close_to_tell": 1}, "mean_difference": 0.025, "mean_absolute_difference_as_percent_of_the_mean_size": 4.5, "mean_absolute_difference_in_changes_between_members_as_percent_of_their_mean_size": null}, "PBEsol against r²SCAN": {"on_each_member's_sign": {"agree": 2, "disagree": 0}, "on_each_pair's_order": {"agree": 0, "disagree": 0, "too_close_to_tell": 1}, "mean_difference": -0.08, "mean_absolute_difference_as_percent_of_the_mean_size": 14.3, "mean_absolute_difference_in_changes_between_members_as_percent_of_their_mean_size": null}}}, {"quantity": "shift from free Ru(EtCp)2's C bonded to 3 C and Ru, in eV", "methods_and_checks": ["Plane-wave PAW DFT in VASP 6.6.1, as the difference of total energies with and without a core hole, corrected on a surface for the hole's periodic images. Each functional takes the same structure, which r²SCAN+rVV10 in our DFT code relaxed, mostly from a learned potential's proposal. Each element's binding energies are tied to one measured line, so the functionals' agreement on their size shows little, and it's their changes between members that test them. The runs have a frozen core, and on our test molecules r²SCAN's 2p shifts of Al, Si, P and S were on average 6 to 7% larger than all-electron PySCF's, by up to 0.6 eV, and some metals' were off by as large a share or more. A small shift whose initial- and final-state parts nearly cancel can be off by a larger one. A member with unlike atoms of an element gives the sort that its note names. Unless the quantity names an element, that atom can be of another element from one member to the next, as the one that binds comes first. Outside metals each face has its own zero, its vacuum level, so a change of binding energy between faces includes that of their potentials, and spectra wouldn't show it as it stands. Members can differ in their site and coverage, and their own records have the known errors."], "members": [{"member": "amorphous InGaZnO₄ with 6.9 OH per nm²", "note": "1s of C in Ru(EtCp)2 (which has no bond to the surface), bonded to 3 C and Ru; counted from free Ru(EtCp)2's C bonded to 3 C and Ru; its sort is unchecked against measurements", "r²SCAN": -0.41, "HSE06": -0.38, "PBEsol": -0.48}, {"member": "amorphous HfO₂ with 6.7 OH per nm²", "note": "1s of C in Ru(EtCp)2 (which has no bond to the surface), bonded to 3 C and Ru; counted from free Ru(EtCp)2's C bonded to 3 C and Ru; its sort is unchecked against measurements", "r²SCAN": -0.66, "HSE06": -0.67, "PBEsol": -0.74}], "agreement": {"margin": 0.1, "all methods": {"on_each_member's_sign": {"agree": 2, "disagree": 0}, "on_each_pair's_order": {"agree": 1, "disagree": 0}}, "HSE06 against r²SCAN": {"on_each_member's_sign": {"agree": 2, "disagree": 0}, "on_each_pair's_order": {"agree": 1, "disagree": 0}, "mean_difference": 0.01, "mean_absolute_difference_as_percent_of_the_mean_size": 3.7, "mean_absolute_difference_in_changes_between_members_as_percent_of_their_mean_size": 16.0}, "PBEsol against r²SCAN": {"on_each_member's_sign": {"agree": 2, "disagree": 0}, "on_each_pair's_order": {"agree": 1, "disagree": 0}, "mean_difference": -0.075, "mean_absolute_difference_as_percent_of_the_mean_size": 14.0, "mean_absolute_difference_in_changes_between_members_as_percent_of_their_mean_size": 4.0}}}, {"quantity": "shift from free Ru(EtCp)2's C bonded to 3 H and C, in eV", "methods_and_checks": ["Plane-wave PAW DFT in VASP 6.6.1, as the difference of total energies with and without a core hole, corrected on a surface for the hole's periodic images. Each functional takes the same structure, which r²SCAN+rVV10 in our DFT code relaxed, mostly from a learned potential's proposal. Each element's binding energies are tied to one measured line, so the functionals' agreement on their size shows little, and it's their changes between members that test them. The runs have a frozen core, and on our test molecules r²SCAN's 2p shifts of Al, Si, P and S were on average 6 to 7% larger than all-electron PySCF's, by up to 0.6 eV, and some metals' were off by as large a share or more. A small shift whose initial- and final-state parts nearly cancel can be off by a larger one. A member with unlike atoms of an element gives the sort that its note names. Unless the quantity names an element, that atom can be of another element from one member to the next, as the one that binds comes first. Outside metals each face has its own zero, its vacuum level, so a change of binding energy between faces includes that of their potentials, and spectra wouldn't show it as it stands. Members can differ in their site and coverage, and their own records have the known errors."], "members": [{"member": "amorphous InGaZnO₄ with 6.9 OH per nm²", "note": "1s of C in Ru(EtCp)2 (which has no bond to the surface), bonded to 3 H and C; counted from free Ru(EtCp)2's C bonded to 3 H and C; its sort is unchecked against measurements", "r²SCAN": -0.71, "HSE06": -0.67, "PBEsol": -0.82}, {"member": "amorphous HfO₂ with 6.7 OH per nm²", "note": "1s of C in Ru(EtCp)2 (which has no bond to the surface), bonded to 3 H and C; counted from free Ru(EtCp)2's C bonded to 3 H and C; its sort is unchecked against measurements", "r²SCAN": -1.12, "HSE06": -1.11, "PBEsol": -1.19}], "agreement": {"margin": 0.1, "all methods": {"on_each_member's_sign": {"agree": 2, "disagree": 0}, "on_each_pair's_order": {"agree": 1, "disagree": 0}}, "HSE06 against r²SCAN": {"on_each_member's_sign": {"agree": 2, "disagree": 0}, "on_each_pair's_order": {"agree": 1, "disagree": 0}, "mean_difference": 0.025, "mean_absolute_difference_as_percent_of_the_mean_size": 2.7, "mean_absolute_difference_in_changes_between_members_as_percent_of_their_mean_size": 7.3}, "PBEsol against r²SCAN": {"on_each_member's_sign": {"agree": 2, "disagree": 0}, "on_each_pair's_order": {"agree": 1, "disagree": 0}, "mean_difference": -0.09, "mean_absolute_difference_as_percent_of_the_mean_size": 9.8, "mean_absolute_difference_in_changes_between_members_as_percent_of_their_mean_size": 9.8}}}, {"quantity": "shift from free Ru(EtCp)2's C bonded to 2 H and 2 C, in eV", "methods_and_checks": ["Plane-wave PAW DFT in VASP 6.6.1, as the difference of total energies with and without a core hole, corrected on a surface for the hole's periodic images. Each functional takes the same structure, which r²SCAN+rVV10 in our DFT code relaxed, mostly from a learned potential's proposal. Each element's binding energies are tied to one measured line, so the functionals' agreement on their size shows little, and it's their changes between members that test them. The runs have a frozen core, and on our test molecules r²SCAN's 2p shifts of Al, Si, P and S were on average 6 to 7% larger than all-electron PySCF's, by up to 0.6 eV, and some metals' were off by as large a share or more. A small shift whose initial- and final-state parts nearly cancel can be off by a larger one. A member with unlike atoms of an element gives the sort that its note names. Unless the quantity names an element, that atom can be of another element from one member to the next, as the one that binds comes first. Outside metals each face has its own zero, its vacuum level, so a change of binding energy between faces includes that of their potentials, and spectra wouldn't show it as it stands. Members can differ in their site and coverage, and their own records have the known errors."], "members": [{"member": "amorphous InGaZnO₄ with 6.9 OH per nm²", "note": "1s of C in Ru(EtCp)2 (which has no bond to the surface), bonded to 2 H and 2 C; counted from free Ru(EtCp)2's C bonded to 2 H and 2 C; its sort is unchecked against measurements", "r²SCAN": -0.36, "HSE06": -0.32, "PBEsol": -0.44}, {"member": "amorphous HfO₂ with 6.7 OH per nm²", "note": "1s of C in Ru(EtCp)2 (which has no bond to the surface), bonded to 2 H and 2 C; counted from free Ru(EtCp)2's C bonded to 2 H and 2 C; its sort is unchecked against measurements", "r²SCAN": -0.74, "HSE06": -0.74, "PBEsol": -0.81}], "agreement": {"margin": 0.1, "all methods": {"on_each_member's_sign": {"agree": 2, "disagree": 0}, "on_each_pair's_order": {"agree": 1, "disagree": 0}}, "HSE06 against r²SCAN": {"on_each_member's_sign": {"agree": 2, "disagree": 0}, "on_each_pair's_order": {"agree": 1, "disagree": 0}, "mean_difference": 0.02, "mean_absolute_difference_as_percent_of_the_mean_size": 3.6, "mean_absolute_difference_in_changes_between_members_as_percent_of_their_mean_size": 10.5}, "PBEsol against r²SCAN": {"on_each_member's_sign": {"agree": 2, "disagree": 0}, "on_each_pair's_order": {"agree": 1, "disagree": 0}, "mean_difference": -0.075, "mean_absolute_difference_as_percent_of_the_mean_size": 13.6, "mean_absolute_difference_in_changes_between_members_as_percent_of_their_mean_size": 2.6}}}]}